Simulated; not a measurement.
{"formula": "Mg2HfTaN4", "space_group": "P2/m", "property": "relaxed structure and formation energy", "method": {"name": "r²SCAN", "program": "dft", "known_error": "On compounds other than oxides and halides in our tests, it missed measured formation enthalpies by 0.06 eV per atom and volumes by 1.6% on average. Its competing phases and elements may have used any of our builds. Put on one zero, their energies agreed within 0.13 meV per atom in nine of ten, but about one magnetic run in fifty ended in another state."}, "notes": ["A learned potential took the relaxation's first steps, and DFT finished it. No distortion of lower symmetry was looked for, except any that an order of spins or orbitals brings, so the crystal may be unstable against one.", "The values with spin–orbit coupling rest on a further run, with no atom moved. All the others leave it out.", "The hull is built from a list of measured and predicted phases of these elements, in the same method. Most of those were relaxed by a learned potential and then loosely by DFT, which in a few left the potential's cell as it was.", "In our tests the cohesive energies of 22 transition metals missed by 0.4 eV per atom on average, and a compound carries its elements' errors in proportion.", "The states at the Fermi level are averaged over about 0.1 eV.", "A label such as Mg1 counts that element's sites, in the structure's order.", "The formation energy is relative to hcp Mg, hcp Hf, bcc Ta and N₂ molecules.", "Our list of phases has no other structure of this formula, so none was compared."], "values": {"formation_energy_eV_per_atom": -1.455, "energy_above_hull_meV_per_atom": 67, "cohesive_energy_eV_per_atom": 6.07, "band_gap_eV": 0.0, "states_at_fermi_level_per_eV_per_atom": 0.2, "unenhanced_sommerfeld_coefficient_mJ_per_K2_per_mol_of_atoms": 0.47, "density_g_per_cm3": 8.96, "volume_Å3_per_atom": 10.75, "magnetic_order": "none", "formation_energy_with_spin_orbit_eV_per_atom": -1.452, "band_gap_with_spin_orbit_eV": 0.0, "states_at_fermi_level_with_spin_orbit_per_eV_per_atom": 0.2, "dimensions_of_bonding": 3, "is_polar": false, "nearest_neighbours_Å": {"Ta–N": 2.14, "Hf–N": 2.19, "Mg–N": 2.21}, "neighbours": {"Mg1": "6 N (4 at 2.24 and 2 at 2.27 Å) [MgN₆ octahedron]", "Mg2": "6 N (2 at 2.21 and 4 at 2.22 Å) [MgN₆ octahedron]", "Hf": "6 N (4 at 2.19 and 2 at 2.20 Å), 2 Hf at 3.11 Å, 4 Ta at 3.12 Å and 6 Mg (4 at 3.13 and 2 at 3.14 Å) [HfN₆ octahedron]", "Ta": "6 N (2 at 2.14 and 4 at 2.17 Å), 2 Ta at 3.11 Å, 4 Hf at 3.12 Å and 6 Mg (4 at 3.13 and 2 at 3.14 Å) [TaN₆ octahedron]", "N1": "1 Ta at 2.14 Å, 2 Hf at 2.19 Å and 3 Mg (2 at 2.22 and 1 at 2.27 Å)", "N2": "2 Ta at 2.17 Å, 1 Hf at 2.20 Å and 3 Mg (1 at 2.21 and 2 at 2.24 Å)"}, "shortest_distances_of_other_pairs_Å": {"Mg–Mg": 3.11}, "lowest_mixture_of_other_formulas": [{"formula": "MgHfN2", "space_group": "I4_1/amd", "share_of_atoms": 0.5, "formation_energy_eV_per_atom": -1.68, "structure_is_by_analogy": true}, {"formula": "Mg2TaN3", "space_group": "C2/m", "share_of_atoms": 0.25, "formation_energy_eV_per_atom": -1.323, "structure_is_by_analogy": true}, {"formula": "MgTa2N3", "space_group": "P6_3/mcm", "share_of_atoms": 0.25, "formation_energy_eV_per_atom": -1.404, "structure_is_from": "the Materials Project"}], "energy_above_that_mixture_meV_per_atom": 67}, "structure": {"cell": {"a": 5.401, "b": 3.107, "c": 5.429, "beta": 109.21}, "sites": [["Mg", "1a", 0, 0, 0], ["Mg", "1e", 0.5, 0.5, 0], ["Hf", "1f", 0, 0.5, 0.5], ["Ta", "1g", 0.5, 0, 0.5], ["N", "2m", 0.2541, 0, 0.7398], ["N", "2n", 0.2574, 0.5, 0.259]], "relaxed_in": "r²SCAN", "before_relaxation": {"source": "a calculated one from the Alexandria database", "space_group": "P2/m", "cell": {"a": 5.425, "b": 3.126, "c": 5.462, "beta": 109.22}, "sites": [["Mg", "1a", 0, 0, 0], ["Mg", "1e", 0.5, 0.5, 0], ["Hf", "1f", 0, 0.5, 0.5], ["Ta", "1g", 0.5, 0, 0.5], ["N", "2m", 0.2527, 0, 0.7396], ["N", "2n", 0.2578, 0.5, 0.2593]]}}, "notes_on_the_results": {"notes": ["Through its 6 N, Mg1 shares edges with 6 Mg, 4 Hf and 2 Ta, and corners with 6 Ta. Through its 6 N, Mg2 shares edges with 6 Mg, 2 Hf and 4 Ta, and corners with 6 Hf. Through its 6 N, Hf shares edges with 6 Mg, 2 Hf and 4 Ta, and corners with 6 Mg. Through its 6 N, Ta shares edges with 6 Mg, 4 Hf and 2 Ta, and corners with 6 Mg.", "No lower state came from starting with parallel or opposed spins."]}, "run_times": {"relaxation_and_ground_state": ["The learned potential PET-MAD, first guess at the structure, which DFT may not use (8 atoms): 12 s on 4 vCPUs (AMD EPYC).", "r²SCAN single point, 7 runs (8 atoms): from 9 s to 23 s (both of those: 384 k-points, light settings) on 4 vCPUs, summing to 1.9 min.", "r²SCAN single point, 6 runs: from 10 s (8 atoms, 1,008 k-points) to 12 s (16 atoms, 210 k-points, spin-polarised, light settings) on 16 vCPUs (AMD EPYC), summing to 65 s.", "r²SCAN relaxation, 2 runs (8 atoms): 10 s (1,008 k-points, 4 steps) and 11 s (420 k-points, 6 steps) on 16 vCPUs (AMD EPYC).", "r²SCAN single point with band energies (8 atoms, 490 k-points, bands at 690 k-points): 11 s on 16 vCPUs (AMD EPYC).", "r²SCAN single point with density of states (8 atoms, 250 k-points, 2,000-point k-mesh for the density of states): 8 s on 16 vCPUs (AMD EPYC).", "r²SCAN+SOC single point with density of states (8 atoms, 250 k-points, 2,000-point k-mesh for the density of states): 28 s on 16 vCPUs (AMD EPYC).", "Together these used 44 vCPU-minutes."]}}